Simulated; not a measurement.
{"formula": "Ra3TiO5", "space_group": "I4/mcm", "property": "spin–orbit splittings at the band edges", "method": {"name": "r²SCAN with spin–orbit coupling", "program": "dft", "known_error": "In our tests on 11 semiconductors with no atom heavier than tellurium, r²SCAN's split-off energies were typically 5% under the measured ones (in Carrier and Wei, arXiv:cond-mat/0403409), while its gaps are usually too narrow, and its spin splittings have had only one test against measurement (Sakano et al., arXiv:1205.3005)."}, "notes": ["The bands, and so the gap, were made self-consistent with spin–orbit coupling, with no atom moved.", "The crystal has an inversion, which with time reversal keeps every level twofold, so no band's spins are split.", "Coordinates of k are in the reciprocal axes of the conventional cell.", "The remaining notes are on the crystal's structure and ground state.", "Nearly all the compounds of Ra from which the hull is built are copies of like elements' compounds, so a missing competing phase is likelier than usual.", "In a wide-gap oxide of Ti, V, Nb, Ta, Mo or W, the gap in r²SCAN is typically 0 to 15% below the measured edge of absorption, by our tests."], "structure": {"cell": {"a": 7.548, "c": 12.074}, "sites": [["Ra", "4a", 0, 0, 0.25], ["Ra", "8h", 0.1813, 0.6813, 0], ["Ti", "4b", 0, 0.5, 0.25], ["O", "4c", 0, 0, 0], ["O", "16l", 0.1357, 0.6357, 0.3409]], "relaxed_in": "r²SCAN", "starting_structure": "a guess, made by putting other elements into another crystal's structure, with its cell estimated from like compounds, by learned potentials and a fit to DFT's volumes"}, "values": {"r²SCAN_gap_without_the_coupling_eV": 3.23, "r²SCAN_gap_with_the_coupling_eV": 3.14, "valence_top_at": "Γ", "conduction_bottom_at": "zone-boundary point k = (0, 0, 1)", "valence_spin_splitting_meV": 0, "valence_spin_splitting_coefficient_α_eV_Å": 0, "conduction_spin_splitting_meV": 0, "conduction_spin_splitting_coefficient_α_eV_Å": 0}, "ground_state": {"method": "r²SCAN", "program": "dft", "energy_above_hull_meV_per_atom": 0, "magnetic_order": "none"}, "notes_on_the_results": {"notes": ["Without the coupling, neither edge is a threefold level that lies clear of the other bands, so no split-off energy is given."]}, "run_times": {"this_property": ["r²SCAN+SOC single point with band energies (18 atoms, 3×3×3 k-mesh, with a search for the band edges over many further k-points): 7.6 min on 16 vCPUs (Intel Xeon)."]}}